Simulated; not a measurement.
{"property": "core-level binding energies and their shifts (XPS)", "surface": "bare anatase TiO₂(101)", "species": "InMe3 (trimethylindium), adsorbed whole. Its In is bonded to 1 O of the surface.", "structure_from": "r²SCAN+rVV10 in our DFT code relaxed it, after a search with a learned potential. It's the lowest structure found in which the adsorbate stays whole, and its reactions, which may lead lower, weren't searched for. In that functional it lies at -1.20 eV from the clean slab and the free adsorbate.", "series": ["Core levels after adsorption of the compounds MMe3 on bare anatase TiO₂(101), changing the central atom M", "Core levels after adsorption of InMe3 on bare oxides, changing the oxide", "Core levels after adsorption of InMe3 on bare TiO₂ and SrTiO₃, changing the form and face"], "slab": "The slab was cut from the bulk crystal, with 4 corrugated layers, of which the lowest is held. Its back is bare and relaxed. Here its cell has 96 O, 48 Ti, In, 3 C and 9 H in all, on 1.16 nm², which makes 0.86 of the added species per nm².", "definition": "A binding energy is the energy that takes one electron out of that atom's core shell, with the other electrons relaxed and the nuclei held, as in the main line of an X-ray photoelectron spectrum (XPS). It counts from the clean face's vacuum level, with the substrate's own lines held where they are on the clean face, as spectra are aligned in practice. A measured spectrum counts from the sample's Fermi level, and so lies several eV lower, so it's the distances between the lines here, the substrate's included, that compare with one. A shift is this line less the other, so that a positive one is a higher binding energy. Its initial-state part is the change in the depth of the shell's Kohn–Sham level without a hole, and its final-state part is the rest, which is negative where the hole is better screened. Satellites, multiplets and vibrations are left out.", "method": "Plane-wave PAW DFT in VASP 6.6.1, in r²SCAN, HSE06 and PBEsol, all on that one structure, with a cutoff of 450 eV, real-space projectors, Gaussian smearing of 0.05 eV, the Γ point, and the Coulomb kernel cut off across the vacuum. The PAW files are O, Ti_sv, In_d, C and H. Each energy is the difference of two self-consistent total energies, with and without the hole (ΔSCF). The hole is spherical and has no spin, and the rest of the core is frozen. The runs have no spin. The electron leaves the slab. Our own classical correction turns the thin slab, with a hole in every cell, into a thick solid with one hole. It treats the hole as a charge in a layered dielectric (after Komsa and Pasquarello, Phys. Rev. Lett. 110, 095505, 2013), whose permittivity is the slab's own answer to a field in r²SCAN. With a hole the bands' fillings are held, with few or no empty bands, so VASP's warnings of too few bands and of their order are expected. The energy is minimised until a step gains under 3 meV, or for at most 16 steps (twice, if those still gain over 30), in PBEsol from the ground state's orbitals, and then in each other functional from the last one's. That aims at the state which grows out of the ground state, though where the hole pulls an empty level down, electrons can drift into it. Charges are Bader's, from critic2, and count the hole's own. They're only a rough guide to a shift, since a hole makes its atom's basin swell, and the border between two atoms of one element moves easily. So a species' gain of Bader electrons overstates what the hole draws from the slab, most of all where its atom is bonded to the surface. A bond here is a distance within about 0.4 Å of the sum of two covalent radii.", "scale": "The calculation gives only differences, so each functional is made to match one measured line of each element, which no shift depends on: In 3d5/2 at 443.9 eV from the Fermi level in indium (as given by the X-Ray Data Booklet), with HSE06 made to match r²SCAN on InMe3 gas instead; C 1s at 290.84 eV in CH4 gas (as given by Wang and Chong, 2025); O 1s at 539.9 eV in H2O gas (as given by Ozaki et al., 2016); Ti 2p3/2 at 453.8 eV from the Fermi level in titanium (as given by the X-Ray Data Booklet), with HSE06 made to match r²SCAN on TiCl4 gas instead. ", "known_errors": "Our lab check was on OH, water and small molecules on oxides, half of them on TiO₂. r²SCAN missed 14 measured shifts between two lines of one element in one sample by 0.30 eV on average, or 11% of their mean size (HSE06 by 0.31 eV and PBEsol by 0.29 eV), and by 1.1 at most, and had the right sign in 14 of the 14 of 0.2 eV or more. It missed 4 distances between lines of unlike elements by 0.34 eV on average, or 0.16% (HSE06 by 0.26 eV and PBEsol by 0.53 eV), and by 0.5 at most. That met our own marks. It had no case like this one, with such a species on this sort of substrate, so these values' errors may be larger. The scale of In and Ti is set in a metallic crystal, and carries over to other materials less well. On such scales r²SCAN's binding energies of gases were off from measurements by -0.1 to +0.1 eV for Sn, -1.2 to -0.3 eV for Ti, -1.1 to -0.3 eV for Cr, +0.3 to +0.4 eV for Fe and +0.2 to +0.9 eV for Co (at most 0.3%), and no other element was tested. A distance between such a line and another element's has that error too, and shifts between like compounds should be surer. On the molecules by which we chose the PAW files, r²SCAN's shifts differed on average from those of all-electron PySCF, whose whole core relaxes, by 0.04 eV for In (2%; 3 molecules; 0.08 eV in the final-state part alone), 0.05 eV for C (1%; 10 molecules; 0.03 eV in the final-state part alone), 0.03 eV for O (2%; 8 molecules; 0.05 eV in the final-state part alone) and 0.09 eV for Ti (3%; 3 molecules; 0.10 eV in the final-state part alone). In tests on a few insulators and semiconductors, a line moved by 0.03 eV on average and 0.16 at most with the holes twice as far apart, at the same coverage (21 holes, in PBEsol); by 0.03 eV on average and 0.10 at most with a thicker slab (9 holes, in PBEsol); by 0.01 eV on average and 0.08 at most with a finer k-mesh (15 holes, in PBEsol); by 0.03 eV on average and 0.13 at most with a cutoff of 600 eV and exact projectors (9 holes, in r²SCAN). Between our thin slabs of one compound, the distance of the substrate's own lines from each other varies by up to about 0.4 eV (0.7 in SrTiO₃). No shift of a surface species from a free molecule was checked against measurements, and such a one also has the error of the face's vacuum level. The lines are for this coverage, and include the field of the species in the other cells. In three PBEsol tests outside metals, a quarter of the coverage moved a line by 0.14 to 0.37 eV, or 14 to 27% of the species' change to the vacuum level. A line also depends on its structure: bonds 0.02 Å shorter moved one molecule's Hf 4f by 0.22 eV.", "substrate": {"about": "Its own lines are of a hole on one atom near the clean slab's middle, which is only 6 Å under its outermost atoms, moved by their initial-state shifts to the mean of that element's atoms there.", "binding_energy_eV": {"Ti 2p3/2": {"r²SCAN": 463.4, "HSE06": 463.7, "PBEsol": 462.98}, "O 1s": {"r²SCAN": 535.58, "HSE06": 535.64, "PBEsol": 535.67}}, "electronic_permittivity_in_the_slab's_middle_in_r²SCAN": 5.3, "change_of_the_vacuum_level_from_the_clean_face's_in_r²SCAN_eV": -0.07}, "lines": [{"line": "In 3d5/2", "atom": "In1", "which_is": "In in InMe3, bonded to 3 C, and to O of the surface", "atoms_like_it_with_itself": 1, "bond_lengths_ang": {"C": [2.16, 2.19, 2.19], "surface O": [2.35]}, "height_over_the_clean_face's_outermost_heavy_atom_ang": 2.2, "binding_energy_eV": {"r²SCAN": 448.98, "HSE06": 448.99, "PBEsol": 448.94}, "shifts": [{"from": "free InMe3's In bonded to 3 C", "eV": {"r²SCAN": -1.52, "HSE06": -1.5, "PBEsol": -1.56}, "initial-state_part_in_r²SCAN_eV": -0.18, "final-state_part_in_r²SCAN_eV": -1.34}], "in_r²SCAN": {"bader_charge_without_and_with_the_hole_e": [1.29, 1.67], "species'_gain_of_bader_electrons_with_the_hole": 0.16, "correction_for_the_hole's_images_already_included_eV": 3.59}}, {"line": "C 1s", "atom": "C2", "which_is": "C in InMe3, bonded to 3 H and In", "atoms_like_it_with_itself": 3, "bond_lengths_ang": {"H": [1.09, 1.09, 1.1], "In": [2.19]}, "height_over_the_clean_face's_outermost_heavy_atom_ang": 1.9, "binding_energy_eV": {"r²SCAN": 288.32, "HSE06": 288.38, "PBEsol": 288.39}, "shifts": [{"from": "free InMe3's C bonded to 3 H and In", "eV": {"r²SCAN": -1.03, "HSE06": -1.0, "PBEsol": -1.08}, "initial-state_part_in_r²SCAN_eV": 0.31, "final-state_part_in_r²SCAN_eV": -1.34}], "in_r²SCAN": {"bader_charge_without_and_with_the_hole_e": [-0.43, -1.24], "species'_gain_of_bader_electrons_with_the_hole": 0.13, "range_of_the_like_atoms'_initial-state_shifts_from_this_one_eV": [-0.16, 0.0], "correction_for_the_hole's_images_already_included_eV": 3.55}}, {"line": "O 1s", "atom": "O3", "which_is": "surface O bonded to 2 Ti, and to In of the species", "atoms_like_it_with_itself": 1, "bond_lengths_ang": {"Ti": [1.86, 1.9], "species In": [2.35]}, "height_over_the_clean_face's_outermost_heavy_atom_ang": 0.0, "binding_energy_eV": {"r²SCAN": 535.66, "HSE06": 535.7, "PBEsol": 535.74}, "shifts": [{"from": "the substrate's own line", "eV": {"r²SCAN": 0.08, "HSE06": 0.06, "PBEsol": 0.07}, "initial-state_part_in_r²SCAN_eV": -0.02, "final-state_part_in_r²SCAN_eV": 0.1}], "in_r²SCAN": {"bader_charge_without_and_with_the_hole_e": [-1.13, -0.73], "correction_for_the_hole's_images_already_included_eV": 3.21}}], "agreement_of_the_functionals": {"shifts_whose_sign_they_agree_on": 2, "shifts_whose_sign_they_disagree_on": 0, "other_shifts_within_0.1_eV_of_zero_in_one_or_more": 1, "their_mean_span": "0.05 eV, or 6% of the shifts' mean size"}, "clean_face's_top_atoms'_binding_energies_in_r²SCAN_eV": ["O bonded to 2 Ti, 0.0 Å deep: 535.58", "O bonded to 3 Ti, 0.6 Å deep: 535.92", "O bonded to 3 Ti, 1.4 Å deep: 535.66", "O bonded to 3 Ti, 2.4 Å deep: 536.18"], "structure": {"about": "In Å, with z along the outward normal. The atoms with lines are numbered, and the rest of the species and the slab's nearest atoms follow.", "cell_ang": [[11.325, 0.0, 0.0], [0.0, 10.247, 0.0], [0.0, 0.0, 27.0]], "atoms": ["In1 0.00 0.00 0.00", "C2 1.77 1.25 -0.29", "O3 0.00 -0.92 -2.16", "C -0.02 -1.97 0.89", "H -0.03 -1.93 1.98", "H 0.87 -2.52 0.59", "H -0.91 -2.51 0.57", "C -1.76 1.27 -0.30", "H -2.44 1.36 0.54", "H -2.34 0.81 -1.11", "H -1.41 2.28 -0.54", "H 2.45 1.35 0.56", "H 2.36 0.79 -1.09", "H 1.43 2.26 -0.53", "Ti 0.00 -2.56 -3.03", "Ti 0.00 0.26 -3.65", "Ti 1.91 2.55 -2.93", "Ti -1.90 2.55 -2.93", "O 0.00 -1.63 -4.54", "O 3.77 -0.95 -2.18", "O -3.76 -0.95 -2.18", "O -1.88 4.18 -2.11", "O 1.89 4.18 -2.11", "O -1.89 0.61 -3.61", "O -3.79 2.05 -2.82", "O 1.89 0.61 -3.61", "O 3.79 2.05 -2.82", "O 0.00 2.04 -2.83", "O 1.89 -3.06 -2.80", "O -1.88 -3.06 -2.80", "Ti -3.77 0.21 -3.61", "Ti 3.78 0.21 -3.60"]}, "run_times": ["the ground state of a slab in VASP, in PBEsol and then r²SCAN and then HSE06, with its answer to a field (157 atoms): 6,728 s on 16 vCPUs (AMD EPYC).", "a core hole of a slab in VASP, in PBEsol and then r²SCAN and then HSE06, 3 runs (157 atoms): 3,288 to 4,619 s each on 16 vCPUs (AMD EPYC)."]}